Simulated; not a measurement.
{"material": "amorphous Al₅₈La₄₂ oxynitride with 47% N", "nominal_atomic_percent": {"Al": 26.19, "La": 18.97, "N": 25.78, "O": 29.07}, "how_its_cells_were_made": "The learned potential PET-MAD-S 1.6 cooled 6 melts of about 103 atoms (starting temperature 3700 to 3800 K) at 81 to 83 K/ps, with its pressure corrected to DFT's, to 45% of their starting temperature, and then to 300 K in a few ps. VASP, in r²SCAN+rVV10 without spin, then relaxed each glass's atoms and volume at 0 K. Springs kept the hot anions from pairing. So fast a quench leaves more disorder than a real glass has, and the composition may really crystallise or unmix.", "cells": 6, "density": {"method": "The volume that VASP's r²SCAN+rVV10 gave after the learned potential's quench.", "known_error": "It was 4% from the measured density (root mean square) in 45 oxide glasses and dense films.", "g_per_cm3": 4.81}, "thermal_conductivity": {"method": "Calculated by the harmonic theory of Allen and Feldman, in r²SCAN+rVV10 without spin, by our plane-wave PAW DFT code. That relaxed each cell's atoms again at its volume, to 0.003 eV/Å, and found its force constants by perturbation theory, at 500 eV and Γ. They were interpolated to 4×4×4 wavevectors, with the long-ranged forces of the Born charges. A mode's diffusivity sums its couplings to the others by the heat flux, and we gave that sum's delta function a Gaussian's standard deviation of 1.1 to 1.2 meV, which is four spacings of the lower half of the modes. The modes have Bose–Einstein statistics, and the structure is frozen at every temperature. Anharmonicity, the long free paths of sound waves, any electrons' heat and a film's interfaces are left out.", "known_error": "It usually reads low, and it failed its check on films. For about 55 bulk oxide glasses at room temperature, it gave a median 0.8 of the measured value, and 0.65 to 1.1 for eight in ten. About a quarter of those were measured as diffusivities, which we multiplied by our own heat capacities. For 19 oxide and nitride films the median was 0.8 too, but that range was 0.5 to 1.6, and it predicted the changes between one laboratory's films no better than assuming none. In–Zn and In–Ga–Zn oxides read 0.45 to 0.75, and no oxide of Hf or Zr could be checked. Other temperatures are nearly unchecked, and the cold values can be much lower still, as Si₃N₄'s was at 100 K.", "numerical_tests": "In tests on three to fourteen oxide cells each, other k-points, a higher cutoff or HSE06 moved the value at 300 K by under 2%. Twice the atoms moved Al₂O₃'s by 2%, and SiO₂'s by −1 ± 8%. VASP's force constants, with our own sum, agreed within 3% in two cells.", "at_300_k_w_per_m_k": 0.783, "its_standard_error_over_the_cells": 0.01, "by_cell_at_300_k_w_per_m_k": {"1": 0.805, "2": 0.79, "3": 0.742, "4": 0.821, "5": 0.761, "6": 0.775}, "thermal_diffusivity_at_300_k_mm2_per_s": 0.373, "by_temperature_w_per_m_k": {"100 K": 0.355, "150 K": 0.516, "200 K": 0.635, "250 K": 0.721, "300 K": 0.783, "400 K": 0.859, "500 K": 0.902, "600 K": 0.928}}, "minimum_thermal_conductivity": {"method": "Cahill and Pohl's formula, for comparison, with the speeds of sound from Voigt's averages of VASP's r²SCAN+rVV10 elastic constants. For those a learned potential proposed how the ions follow a strain.", "known_error": "For about 75 oxides and nitrides, the value at 300 K was a median 1.0 times the measured one, and 0.7 to 1.6 for eight in ten. Such cells' Young's moduli average about a fifth under the measured ones, so the speeds are probably a tenth low.", "longitudinal_and_transverse_speeds_km_per_s": [5.64, 2.94], "at_300_k_w_per_m_k": 0.95, "at_high_temperature_w_per_m_k": 1.1}, "thermodynamics": {"method": "Our harmonic sums over the same r²SCAN+rVV10 modes of our DFT code, at constant volume.", "known_error": "They weren't checked against measurements. They leave out anharmonicity, expansion, the glass transition and the configurational entropy.", "heat_capacity_j_per_g_k": {"100 K": 0.176, "150 K": 0.265, "200 K": 0.338, "250 K": 0.394, "300 K": 0.436, "400 K": 0.492, "500 K": 0.525, "600 K": 0.545}, "vibrational_entropy_at_300_k_j_per_k_and_mole_of_atoms": 19.0, "zero_point_energy_mev_per_atom": 73.4}, "vibrations": {"method": "Our sums over the same harmonic r²SCAN+rVV10 modes and Allen–Feldman diffusivities of our DFT code, with the cells pooled. A participation ratio is 1 where all atoms share a mode's energy equally.", "known_error": "They weren't checked against measurements. In four cells of various glasses, VASP's wavenumbers agreed within about 5 cm⁻¹ (root mean square). So small a cell describes the lowest band poorly, and overstates a localised mode's participation ratio.", "columns": ["per cent of the modes", "their mean diffusivity in mm²/s", "per cent of the conductivity at 300 K", "their mean participation ratio at Γ", "per cent of the infrared intensity at Γ, by the Born charges of every cell"], "by_wavenumber_per_cm": {"0 to 100": [9.9, 0.513, 18.5, 0.16, 1.5], "100 to 200": [15.6, 0.358, 19.7, 0.28, 8.2], "200 to 300": [15.1, 0.394, 19.4, 0.41, 11.6], "300 to 400": [15.1, 0.426, 18.8, 0.4, 13.3], "400 to 500": [11.8, 0.382, 11.6, 0.37, 12.4], "500 to 600": [9.4, 0.253, 5.1, 0.3, 12.2], "600 to 700": [9.4, 0.222, 3.6, 0.23, 20.8], "700 to 800": [8.3, 0.217, 2.5, 0.18, 13.0], "800 to 900": [4.5, 0.14, 0.7, 0.08, 5.8], "900 to 1000": [0.8, 0.052, 0.0, 0.03, 1.0], "1000 to 1100": [0.1, 0.005, 0.0, 0.02, 0.1]}}, "dielectric_response": {"method": "Perturbation theory in r²SCAN+rVV10 by our DFT code, on a shifted 2×2×2 mesh, with the ions' part from the harmonic modes at Γ. One soft mode can dominate that part in a cell, so these are medians over every cell.", "known_error": "These weren't themselves checked against measurements. In 356 oxide cells both constants were a median 2% above those of a method in VASP, whose static constant erred by about 25% against measured oxides. That one was 1.6 to 1.8 times too high for five of nine films with much La or Zr, and only 0.4 to 0.6 of the four highest measured constants, those of Nb₂O₅, SrTa₂O₆, LaLuO₃ and a bismuth borate.", "electronic_dielectric_constant": 4.52, "static_dielectric_constant": 19.0, "mean_born_charges_e": {"Al": 2.52, "La": 3.99, "N": -2.76, "O": -2.42}}, "run_times": ["r²SCAN+rVV10 relaxation, perturbation theory with a field and Allen–Feldman sums in our DFT code, 6 runs (102 to 104 atoms): 456 to 663 s each on 16 vCPUs (AMD EPYC)."]}